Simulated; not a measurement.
{"formula": "LiAgTcF6", "space_group": "P-31c", "property": "magnetic ground state among collinear orders", "method": {"name": "r²SCAN", "program": "dft", "known_error": "On insulators without a U in our tests, it told rightly whether a magnet has a net moment or is an antiferromagnet in 124 of 135, missed measured ordered moments by 0.4 μB on average, and gave an order to 9 of 22 that really have none. Its competing phases and elements may have used any of our builds. Put on one zero, their energies agreed within 0.13 meV per atom in nine of ten, but about one magnetic run in fifty ended in another state."}, "notes": ["The moments are spins alone, and a site's is that within a sphere whose radius is about 0.4 of its atom's shortest bond. That holds only a third to three quarters of a 4d or 5d ion's spin."], "caution": "Some of these results are doubtful; see the notes after them.", "values": {"magnetic_order": "antiferromagnetic", "kind_of_order_is_decided_in_this_method": false, "net_moment_μB_per_formula_unit": 0.0, "site_moments_μB": {"Tc": [1.73, -1.73], "F": [0.07, -0.07]}, "list_of_orders": [{"order": "the ground state's order (spins opposed in none of the Tc–Tc pairs at 5.24 Å and all at 6.03 Å)", "energy_meV_per_magnetic_atom": -0.4}, {"order": "spins opposed in 2/3 of the Tc–Tc pairs at 5.24 Å and 2/3 at 6.03 Å", "energy_meV_per_magnetic_atom": -0.3}, {"order": "spins opposed in 2/3 of the Tc–Tc pairs at 5.24 Å and half at 6.03 Å", "energy_meV_per_magnetic_atom": -0.3}, {"order": "spins opposed in 2/3 of the Tc–Tc pairs at 5.24 Å and 1/3 at 6.03 Å", "energy_meV_per_magnetic_atom": -0.3}, {"order": "parallel spins", "energy_meV_per_magnetic_atom": 0}]}, "structure": {"cell": {"a": 5.236, "c": 10.434}, "sites": [["Li", "2c", "1/3", "2/3", 0.25], ["Ag", "2b", 0, 0, 0], ["Tc", "2d", "2/3", "1/3", 0.25], ["F", "12i", 0.0123, 0.3685, 0.6473]], "relaxed_in": "r²SCAN", "starting_structure": "a calculated one from the Alexandria database"}, "ground_state": {"method": "r²SCAN", "program": "dft", "energy_above_hull_meV_per_atom": 12}, "notes_on_the_results": {"notes": ["By their coarse meshes of k-points, the list's energies can be several meV off.", "The lowest orders that were compared lie within 1 meV per magnetic atom of each other, so in this method the crystal would order only below about 10 K, if at all, unless other pairs of spins couple more strongly.", "The magnetic order is undecided, since the lowest states are too close to rank with confidence. One of them has a net moment of 3.0 μB per formula unit, and the values are for another. Spins are parallel out to 5.24 Å, and opposed in all of the Tc–Tc pairs at 6.03 Å and in all at 7.99 Å. The spins form alternating (001) layers, 5.2 Å apart.", "This is the lowest state found from seven collinear starts. The list's distances and energies, per Tc, are from rougher runs with fewer k-points, on the structure relaxed from parallel spins. With the full k-points, and relaxed only where that promised a gain, this state lies 0.4 meV per Tc below parallel spins. Relaxing this order promised next to no gain, so its structure is the one to which the parallel start relaxed. The gap depends on the order: in r²SCAN and on the same k-points, another state, with a net moment of 3.0 μB per formula unit, has a gap that is 0.19 eV narrower. The list leaves out further states, from −0.2 up.", "Without a U, the gap in r²SCAN of a compound with moments on an open d shell can be several times too narrow."]}}